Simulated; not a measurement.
{"formula": "Ni6Ga3Al", "space_group": "P2_1/m", "property": "electric field gradients and quadrupole couplings", "method": {"name": "r²SCAN", "program": "our DFT code", "known_error": "In our tests on 74 crystals, 83 quadrupole couplings of various elements lay typically 10% from the measured ones, and within 25% four times in five, though small ones can be far off."}, "notes": ["The gradients are for atoms at rest. Vzz is the tensor's principal value of largest size. A coupling is the size of eQVzz/h, for the isotope's tabulated quadrupole moment Q (Stone, IAEA, INDC(NDS)-0833, 2021). A site's number counts its element's sites in the structure's order."], "caution": "Some of these results are doubtful; see the notes after them.", "values": {"sites": {"Ni1": {"Vzz_1e21_V_per_m2": -1.52, "asymmetry": 0.18, "isotope": "61Ni", "quadrupole_coupling_size_MHz": 5.95, "highest_NQR_line_MHz": 2.99}, "Ni2": {"Vzz_1e21_V_per_m2": -1.06, "asymmetry": 0.38, "isotope": "61Ni", "quadrupole_coupling_size_MHz": 4.15, "highest_NQR_line_MHz": 2.12}, "Ni3": {"Vzz_1e21_V_per_m2": 1.03, "asymmetry": 0.37, "isotope": "61Ni", "quadrupole_coupling_size_MHz": 4.05, "highest_NQR_line_MHz": 2.07}, "Ni4": {"Vzz_1e21_V_per_m2": 2.21, "asymmetry": 0.07, "isotope": "61Ni", "quadrupole_coupling_size_MHz": 8.64, "highest_NQR_line_MHz": 4.32}, "Ni5": {"Vzz_1e21_V_per_m2": -0.8, "asymmetry": 0.09, "isotope": "61Ni", "quadrupole_coupling_size_MHz": 3.15, "highest_NQR_line_MHz": 1.58}, "Ni6": {"Vzz_1e21_V_per_m2": 2.13, "asymmetry": 0.65, "isotope": "61Ni", "quadrupole_coupling_size_MHz": 8.33, "highest_NQR_line_MHz": 4.45}, "Ga1": {"Vzz_1e21_V_per_m2": -1.86, "asymmetry": 0.61, "isotope": "69Ga", "quadrupole_coupling_size_MHz": 7.67, "highest_NQR_line_MHz": 4.06}, "Ga2": {"Vzz_1e21_V_per_m2": 1.95, "asymmetry": 0.89, "isotope": "69Ga", "quadrupole_coupling_size_MHz": 8.05, "highest_NQR_line_MHz": 4.53}, "Ga3": {"Vzz_1e21_V_per_m2": -1.8, "asymmetry": 0.77, "isotope": "69Ga", "quadrupole_coupling_size_MHz": 7.43, "highest_NQR_line_MHz": 4.07}, "Al": {"Vzz_1e21_V_per_m2": 0.76, "asymmetry": 0.57, "Vzz_axis": "at 63° to its shortest bond (to Ni)", "isotope": "27Al", "quadrupole_coupling_size_MHz": 2.68, "highest_NQR_line_MHz": 0.763}}}, "structure": {"cell": {"a": 6.818, "b": 4.117, "c": 8.797, "beta": 110.53}, "sites": [["Ni", "2e", 0.0445, 0.25, 0.419], ["Ni", "2e", 0.2466, 0.25, 0.0068], ["Ni", "2e", 0.349, 0.25, 0.3122], ["Ni", "2e", 0.4337, 0.25, 0.619], ["Ni", "2e", 0.6491, 0.25, 0.2075], ["Ni", "2e", 0.8392, 0.25, 0.8159], ["Ga", "2e", 0.1381, 0.25, 0.7099], ["Ga", "2e", 0.722, 0.25, 0.5149], ["Ga", "2e", 0.9639, 0.25, 0.1191], ["Al", "2e", 0.5479, 0.25, 0.908]], "relaxed_in": "r²SCAN", "starting_structure": "a calculated one from the Alexandria database"}, "ground_state": {"method": "r²SCAN", "program": "our DFT code", "energy_above_hull_meV_per_atom": 49, "magnetic_order": "none"}, "notes_on_the_results": {"notes": ["By Löwdin's projections, Al's p orbital along the axis of Vzz holds 0.76 electrons, and the two across it 0.88 each on average. These counts move charge from anions to cations, so they compare only between sites with like neighbours, and to about 0.03 electron. In our tests an imbalance of under 0.2 electron followed the gradient poorly.", "The gradient at Ni1, Ni2, Ni3, Ni4, Ni5 and Ni6 is less sure than the known error says. In our repeats of gradients over 0.3 × 10²¹ V/m² that passed our other checks, our DFT code's and VASP's sizes differed by over a quarter at 17 of 48 sites of Ni and 12 of 44 of Ir, against 4% of all others.", "At Ni1, Ni2, Ni3, Ni4, Ni5, Ni6, Ga1, Ga2 and Ga3, a coarser mesh of k-points may change the gradient by up to a quarter, or by 0.04 × 10²¹ V/m² where it is small.", "Where the asymmetry is near 1, Vzz's sign and axis say little."]}, "run_times": {"this_property": ["Our DFT code, r²SCAN single point with electric field gradients, 2 runs (20 atoms): 56 s (378 k-points) and 1.8 min (770 k-points) on 16 vCPUs (Intel Xeon).", "Our DFT code, r²SCAN single point (20 atoms, 378 k-points): 45 s on 16 vCPUs (Intel Xeon).", "Together these used 56 vCPU-minutes."]}}